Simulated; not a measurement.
{"formula": "Ba6MgAl2", "space_group": "Immm", "property": "plasma frequency and Fermi velocity", "method": {"name": "r²SCAN", "program": "The DFT code and BoltzTraP2 26.3.1", "known_error": "In our tests on 28 metals, its plasma frequencies missed the measured ones by 13% in the median and were mostly too high, most of all in the magnets Fe and FeSn, at 1.7 and 2.6 times the measured."}, "notes": ["BoltzTraP2 interpolated the bands from 317 irreducible k-points. The sums over the Fermi surface are at 300 K, without spin–orbit coupling. The plasma frequency is Drude's, unscreened. All electrons are taken to have one mean free path λ, which isn't calculated. Correlations that make electrons heavier are left out.", "These are the figures of the magnetic order that is given, and can change much with that order."], "caution": "The crystal's structure or ground state is in some doubt; see the notes after the results.", "structure": {"cell": {"a": 11.392, "b": 11.811, "c": 12.675}, "sites": [["Ba", "8l", 0, 0.2995, 0.3186], ["Ba", "8m", 0.2083, 0, 0.2358], ["Ba", "8n", 0.1852, 0.2797, 0], ["Mg", "2a", 0, 0, 0], ["Mg", "2c", 0.5, 0.5, 0], ["Al", "4e", 0.3805, 0, 0], ["Al", "4j", 0.5, 0, 0.3961]], "relaxed_in": "r²SCAN", "starting_structure": "a calculated one from the Alexandria database"}, "values": {"plasma_frequency_eV": 1.32, "rms_fermi_velocity_1e5_m_per_s": 2.14, "resistivity_times_mean_free_path_1e-16_ohm_m2": 65.0, "lowest_plasma_frequency_eV": 1.11, "highest_plasma_frequency_eV": 1.48, "resistivity_times_mean_free_path_along_best_axis_1e-16_ohm_m2": 52.8, "resistivity_times_mean_free_path_along_worst_axis_1e-16_ohm_m2": 85.5, "spin_polarisation_of_current_percent": -14}, "ground_state": {"method": "r²SCAN", "program": "dft", "energy_above_hull_meV_per_atom": 49, "magnetic_order": "ferromagnetic"}, "notes_on_the_results": {"notes": ["The plasma frequency is 1.48 eV along a, 1.35 along c and 1.11 along b, with a root mean square of 1.32.", "The resistivity times λ is 52.8 × 10⁻¹⁶ Ω m² along a, 64.7 along c and 85.5 along b, with a harmonic mean of 65.0.", "The mean plasma frequency is 0.87 eV for the majority spin and 1.00 eV for the minority spin, which add in squares. In these sums the two spins have 0.31 and 0.38 states per eV and atom, with root-mean-square velocities of 2.09 and 2.19 × 10⁵ m/s. With one relaxation time, the current's spin polarisation is 14%, in favour of the minority spin.", "The remaining notes are on the crystal's structure and ground state.", "DFT often gives a metal weak moments that the real one lacks, so this one's may not be real."]}, "run_times": {"this_property": ["r²SCAN single point with band energies, 7 runs (18 atoms, 108 k-points, spin-polarised): from 71 s (bands at 24 k-points) to 2.6 min (bands at 320 k-points) on 16 vCPUs, summing to 14 min.", "BoltzTraP2, band interpolation and Boltzmann transport, 4 runs (18 atoms): from 5 s (25 bands, 24 irreducible k-points) to 7 s (27 bands, 317 irreducible k-points) on 4 vCPUs (AMD EPYC), summing to 24 s.", "Together these used 3.9 vCPU-hours."]}}